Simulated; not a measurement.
{"step": "cyclo[CH(CH3)CH2CH2CH2CH2]* → cyclo[C(CH3)CH2CH2CH2CH2]* + H*", "face": "Rh(100)", "about": "Part of a network of reactions for the thermal atomic layer deposition of Rh on itself. The slab was cut from the crystal at rev-vdW-DF2's lattice (a = 3.811 Å), and is 7.6 Å thick, with its lowest 60% of atoms held. In rev-vdW-DF2 its surface energy is 14% above that of the lowest face that was tried, (111). In rev-vdW-DF2's tests of this slab with Cl, CO and an adatom, a finer k-mesh than the energies' moved an energy of adsorption by up to 0.01 eV (0.6%), a wider cell (where the site was the same) by 0.007 eV (0.4%), and more held layers by 0.02 eV (1.1%), where the percentages are of those energies' mean size.", "method": "Plane-wave PAW DFT in our DFT code. rev-vdW-DF2 made the structures and vibrations, from starts that learned potentials proposed, and r²SCAN+rVV10, optB88-vdW and RPBE are single points on those structures. optB88-vdW is close kin to rev-vdW-DF2, so their agreement shows little, and RPBE has no dispersion, so it binds large fragments too weakly. A star marks what is adsorbed. Each fragment is alone in its cell on a clean face, where a film that grows is crowded and rough. Energies are electronic, with no zero-point energy unless they say so. The slab is Rh80, with its lowest 48 atoms held, in a cell of 1.16 nm² by 25 Å, with a dipole correction. Its k-mesh is 2×2 shifted for structures and 3×3 for energies, which are extrapolated from a Gaussian smearing of 0.2 eV. Each energy had a search for lower electronic states. rev-vdW-DF2's also tested for a magnet, and the other methods have spin only where it found one. Wavenumbers are with the slab held still, so by the reduced mass the stretch of a bond to one of its atoms is too low, by up to about half where that atom is much the lighter. Reactants and products are each at their lowest found, and apart, from runs that aren't among those timed here. Free molecules and solids were relaxed in rev-vdW-DF2 too, in cells and meshes of their own, and each method has one cutoff for them and the slab. Atoms count as bonded within 1.22 times the sum of their covalent radii plus 0.1 Å, and hollows of different stacking aren't told apart.", "search": "The learned potential PET-MAD began 18 scans and 40 guesses with the bonds half made, and refined the lowest, which it also tried at 24 other places. Another learned potential climbed from 32 copies of the lowest tops. DFT tried 3 of the lowest paths, and a lower one may exist. Moves between sites and conformers are taken to be faster than the step. One calculator jumped between all these structures, which is the likely cause of any warning on its trajectory's energy.", "known_errors": ["Against 15 barriers of small molecules on Ru, Rh, Ir and NiAl, derived from measurements (three are those of functionals that match molecular beams, one of them RPBE), the mean absolute error was 0.41 eV (46% of the mean size) in rev-vdW-DF2, 0.50 (55%) in r²SCAN+rVV10, 0.35 (39%) in optB88-vdW and 0.16 (18%) in RPBE. On average rev-vdW-DF2 put the 7 from the gas 0.56 eV (77%) too low, the 5 splittings on the surface 0.29 eV (31%) too low and the 3 recombinations 0.28 eV (22%) too high. In rev-vdW-DF2, 29 differences between them of over 0.2 eV (0.87 on average) were 58% off, and 86% had the right sign. So rev-vdW-DF2 missed our pass mark (0.2 eV and 25%, with differences under 50% off and 85% right in sign). RPBE met it. Trends between faces are barely tested. No measured case had a halogen, a precursor or a large ligand, or was on Mo or a silicide.", "A random 162 steps were searched again on PET-MAD alone, about three times as hard and from another seed. In rev-vdW-DF2 its top was over 0.1 eV lower (about 14% of a typical barrier) in 24, and that much higher in 11. Only 10 of the lower ones were converged saddles that lead to the products, and those were at most 0.5 eV lower.", "As a test of the program alone, VASP made r²SCAN+rVV10 single points on the same structures for 1099 steps of smaller fragments without spin. Its barriers differed from our DFT code's by a mean 0.004 eV (0.6% of their mean size), and by at most 0.03."], "outcome": "The top is a saddle that was converged on DFT's forces, with a negative curvature along its mode. DFT relaxations from its two sides gave the structures before and after it. Those could stop at 0.05 eV/Å, so either may be a shelf and no true minimum.", "top_above_the_reactants_eV": {"rev-vdW-DF2": 0.62, "r²SCAN+rVV10": 0.55, "optB88-vdW": 0.72, "RPBE": 1.03, "range": "0.48 eV, 66% of their mean size (0.17 eV without RPBE)"}, "top_above_the_free_molecule_eV": {"rev-vdW-DF2": -0.16, "r²SCAN+rVV10": -0.43, "optB88-vdW": -0.16, "RPBE": 1.34, "range": "1.77 eV, 339% of their mean size (0.27 eV without RPBE)", "signs": "differ, but only by RPBE's"}, "reaction_energy_eV": {"rev-vdW-DF2": -0.03, "r²SCAN+rVV10": -0.2, "optB88-vdW": 0.07, "RPBE": 0.51, "range": "0.71 eV, 351% of their mean size (0.27 eV without RPBE)", "signs": "differ"}, "rates": {"about": "By transition-state theory, at kT/h over the highest in free energy of the top and the two sides, with no tunnelling, diffusion or count of equivalent paths. Where two fragments meet, a constant is per site, and is to be multiplied by both coverages. The adsorbate's atoms vibrate harmonically on a rigid slab, with imaginary modes and those under 50 cm⁻¹ raised to that, which understates the entropy of what is loosely bound.", "°C": [200, 300, 400], "forward": {"rev-vdW-DF2_zero_point_change_to_the_top_eV": -0.16, "rev-vdW-DF2_prefactor_over_the_top_at_300_°C_per_s": "1.5e+12", "log10_rate_constant_per_s": {"rev-vdW-DF2": [7.2, 8.1, 8.8], "r²SCAN+rVV10": [8.0, 8.8, 9.3], "optB88-vdW": [6.1, 7.2, 8.0], "RPBE": [2.9, 4.5, 5.7], "range": [5.1, 4.3, 3.6], "range_without_RPBE": [1.9, 1.6, 1.3]}}, "backward": {"rev-vdW-DF2_zero_point_change_to_the_top_eV": 0.03, "rev-vdW-DF2_prefactor_over_the_top_at_300_°C_per_s": "8.5e+12", "log10_rate_constant_per_s": {"rev-vdW-DF2": [5.6, 6.9, 7.9], "r²SCAN+rVV10": [4.6, 6.1, 7.1], "optB88-vdW": [5.7, 7.0, 7.9], "RPBE": [7.1, 8.2, 8.9], "range": [2.5, 2.1, 1.8], "range_without_RPBE": [1.1, 0.9, 0.8]}}, "from_the_gas": {"about": "Of an ideal gas that is trapped at every collision, and then either leaves or takes this step, on 15 sites a nm².", "collisions_per_site_and_s_at_10_Pa": [8800.0, 8000.0, 7400.0], "log10_chance_per_collision": {"rev-vdW-DF2": [-1.1, -1.6, -1.9], "r²SCAN+rVV10": [0.0, -0.1, -0.2], "optB88-vdW": [-1.0, -1.5, -1.8], "RPBE": [-17.0, -14.8, -13.1], "range": [17.0, 14.7, 12.9], "range_without_RPBE": [1.1, 1.5, 1.7]}}}, "in_rev-vdW-DF2": {"apart": {"cyclo[CH(CH3)CH2CH2CH2CH2]*": "H to 1 Rh", "cyclo[C(CH3)CH2CH2CH2CH2]*": "C to 1 Rh; H to 1 Rh", "H*": "H to 2 Rh"}, "along_the_path": {"before": {"eV_against_the_top_on_the_structures_mesh": -0.62, "parting_C5–H6_Å": 1.14, "bonded": "no bond to the slab"}, "top": {"eV_against_the_top_on_the_structures_mesh": 0.0, "parting_C5–H6_Å": 1.51, "bonded": "C to 1 Rh; H to 1 Rh"}, "after": {"eV_against_the_top_on_the_structures_mesh": -0.47, "parting_C5–H6_Å": 2.71, "bonded": "C to 1 Rh; H to 2 Rh; H to 1 Rh"}}, "at_the_top": {"bonds_to_the_slab_Å": {"C5–Rh(s)": [2.37], "H6–Rh(s)": [1.67]}, "own_bonds_Å": {"C1–C5": 1.52, "C5–C7": 1.54, "C7–C10": 1.54, "C10–C13": 1.54, "C5–C16": 1.54, "C13–C16": 1.52}, "bader_charge_e": 0.02, "bader_charges_e": {"C1": 0.02, "C5": -0.08, "C7": 0.01, "C10": 0.03, "C13": 0.03, "C16": 0.04}, "work_function_eV": {"clean": 5.37, "with_it": 4.48}, "d_band_centre_of_the_bonded_atoms_when_clean_eV": -1.7, "largest_move_of_a_slab_atom_Å": 0.14, "wavenumbers_cm-1": "807i 54 58 73 99 148 178 215 252 278 343 427 523 588 629 709 764 817 862 886 895 962 982 991 1027 1085 1113 1114 1134 1174 1207 1233 1248 1280 1291 1340 1362 1386 1398 1410 1415 1427 1708 2598 2642 2805 2869 2891 2900 2919 2961 2972 2978 2996", "structure_Å": "C1 0.00 0.00 2.87; H2 -0.77 -0.59 2.33; H3 -0.19 1.07 2.67; H4 -0.16 -0.19 3.95; C5 1.41 -0.41 2.49; H6 1.60 0.53 1.32; C7 1.73 -1.89 2.81; H8 1.07 -2.19 3.65; H9 1.46 -2.61 2.00; C10 3.22 -1.98 3.20; H11 3.32 -2.38 4.22; H12 3.78 -2.65 2.53; C13 3.75 -0.54 3.13; H14 4.54 -0.31 3.87; H15 4.22 -0.35 2.13; C16 2.51 0.34 3.27; H17 2.20 0.37 4.33; H18 2.66 1.38 2.94; Rh(s) 1.56 -0.65 0.14"}}, "notes": ["In RPBE the reactant lies above the free molecule at this structure, so that method's rates here mean little.", "No barrier was sought between the gas and its adsorbed state."], "run_times": ["a search for a fragment's poses with the learned potential PET-MAD (98 atoms): 893 s on 16 vCPUs (AMD EPYC).", "a search for a step's saddles with the learned potential PET-MAD (98 atoms): 1,043 s on 16 vCPUs (AMD EPYC).", "rev-vdW-DF2 search for a saddle and its ends in our DFT code, with the learned potential PET-MAD choosing the steps, 2 runs (98 atoms): 373 to 1,536 s each on 16 vCPUs (AMD EPYC).", "rev-vdW-DF2 relaxation of a slab in our DFT code (80 atoms): 67 s on 16 vCPUs (Intel Xeon).", "rev-vdW-DF2 single point on a slab in our DFT code, with a search for lower electronic states, 3 runs (80 to 98 atoms): 36 to 519 s each on 16 vCPUs (AMD EPYC).", "r²SCAN+rVV10 single point on a slab in our DFT code, with a search for lower electronic states, 2 runs (80 to 98 atoms): 157 to 177 s each on 16 vCPUs (AMD EPYC).", "optB88-vdW single point on a slab in our DFT code, with a search for lower electronic states, 2 runs (80 to 98 atoms): 129 to 139 s each on 16 vCPUs (AMD EPYC, Intel Xeon).", "RPBE single point on a slab in our DFT code, with a search for lower electronic states, 2 runs (80 to 98 atoms): 45 to 153 s each on 16 vCPUs (AMD EPYC, Intel Xeon).", "searches for saddles and their ends with a learned potential, and not DFT (98 atoms): 22 s on one shared H100.", "rev-vdW-DF2 force constants of an adsorbate by finite differences in our DFT code, 3 runs (98 atoms): 1,072 to 2,200 s each on 16 vCPUs (AMD EPYC, Intel Xeon)."]}